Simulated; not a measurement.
{"title": "A matched pair for the selective deposition of HfO₂: HfCl₄, with no inhibitor, on Cu(111) and on H-terminated cristobalite", "precursor": "HfCl₄ [hafnium tetrachloride]", "series": ["Selective deposition: each precursor, with no inhibitor, on two surfaces. The first is bare Cu(111), and the second is α-cristobalite SiO₂(101) with 4.9 Si–H per nm²", "Selective deposition: HfCl₄ [hafnium tetrachloride], with no inhibitor, on two surfaces. The first is bare Cu(111), and the second is each member in turn"], "method": "Plane-wave PAW DFT, on periodic slabs. Learned potentials quenched any glass and proposed the poses and paths, and r²SCAN+rVV10 refined the lowest, so it gives the structures, bond lengths and charges. The other functionals' energies are single points on those structures, with hybrids only where the slab has a gap. A lower pose or path may exist, and only a few sorts of first reaction were searched.", "known_errors": "Such calculations failed our test of whether they predict a measured selectivity. A kinetic rule, which we fixed beforehand, turned their energies into a call of growth on one surface, on the other, or with no selectivity. It was right for 22 of 50 published cases (44%), where always saying “no selectivity” is right for 25. Of the 25 selective cases it got 6 and had 3 backwards, and it called 9 of the other 25 selective. Where all the functionals agreed it was right for 19 of 38. On 24 further cases it got 11, as does that same guess. This tests the slabs, the energies and that rule together, and says nothing of any one energy's accuracy. The simpler comparisons of rates that are given here weren't tested themselves, and neither they nor the methods' agreement should be read as a forecast of whether or where a film grows. Each surface is one small, ideal patch, which is taken to stay as it is. A rate is that of the most reactive site that was found, however scarce, so a face with few such sites can seem as reactive as one with many. Steps, grain boundaries, dirt, later reactions, the precursor's decomposition in the gas and the growth of nuclei are left out, so a ratio of first steps' rates isn't a film's selectivity. This method's transition states missed our check against measurements: r²SCAN+rVV10 put 18 of 19, mostly of small molecules on silicon and metals, lower against the gas than experiments do, and was off by 0.38 eV on average (76% of their mean size, or 3.7 decades in a rate at 250 °C), and rev-vdW-DF2 by 0.30 eV (59%). A second check judged r²SCAN+rVV10's mean errors by pass marks that we fixed beforehand. Its measurements are mostly of small molecules, and its desorptions mostly of weakly bound ones, near 200 K. The 55 free-energy barriers to desorption from metals were 22% off, mostly too high, which passes, but is no better than guessing one value for all (rev-vdW-DF2 was 30% off, mostly too low, and misses). Without Au and Ag r²SCAN+rVV10's error is 32%, which would miss. The 31 on bare oxides and graphite were 18% off, which passes (rev-vdW-DF2 was 29% off, and misses). The 20 prefactors of desorption were 1.5 decades off, mostly too high, which only just passes, but is no better than guessing one value for all. The 16 free-energy barriers to a first reaction on metals were 26% off, mostly too low, which misses (rev-vdW-DF2 was 26% off, mostly too low, and misses). The 14 free-energy barriers to a layer's decomposition on metals were 51% off, mostly too high, which misses, and is no better than guessing one value for all (rev-vdW-DF2 was 50% off, and misses). The worst was four times too high, in a perfect layer that left its fragments no free site, and 3 more layers gave no value. The 10 chances that a precursor reacts at a collision were 4.2 decades off, too high in 8, which misses, and is no better than guessing one value for all (rev-vdW-DF2 was 4.0 decades off, too high in 8, and misses). About half of those references are our estimates from the dose that saturates a face, whereas the calculation is for its best site. The 12 chances that H₂ or CH₄ reacts at a collision with a metal were 1.6 decades off, too high in 12, which passes (rev-vdW-DF2 was 1.0 decades off, too high in 10, and passes). The 43 full layers' densities were 27% off, which misses. On metals the outcome was right for 42 of 43 molecules that react on heating, and 18 of 27 that leave whole, which misses. Another 5 of its slowest cases hadn't ended. No rate was checked for a precursor of Mo, Ru or Hf, on a native oxide, or for any precursor on a layer.", "definitions": "Energies are electronic ones, in eV, with no zero-point term. A binding energy, a top and a reaction energy count from the surface and the molecule apart, and are negative where they lie lower. A reaction's top is its highest saddle, or what stands in for one, and its products may lie higher still. Its barrier is that top above the whole molecule's bound state, as it's given. No barrier was searched between that state and the gas or a path's start, so the desorption barrier is taken as the binding's size. A reaction's values are those of the site where its path was followed, and its product may lie lower at another. A table of the fastest reaction's rates takes each method's own fastest at each temperature. A star marks what is bound to the surface, and ·H a molecule or ligand that has taken up a hydrogen.", "rates": {"about": "Rates are by transition-state theory, from each named method's energies on r²SCAN+rVV10's structures, with a value for each temperature. The spread is the range of the methods' logarithms. rev-vdW-DF2 and optB88-vdW are close kin, so their agreement shows little. Gases are ideal, with their translation, rigid rotation, symmetry number and spin. Calculated vibrations are r²SCAN+rVV10's harmonic ones, of the whole molecule and of the surface's light atoms that it engages. A small imaginary one counts as real, and any under 50 cm⁻¹ is raised to that. Estimated vibrations come from a rule of ours, which turns a gas's rigid motions into soft vibrations and is fitted to calculated ones, so their prefactors are only typical ones. On 919 calculated states, most of them outside that fit, it misses the free energy's thermal part by 12% on average (about 13-fold in a rate at 280 °C), and by far more with bulky ligands, so it's shifted to match a like calculated state where there is one. Every site is taken to cover 0.2 nm², to match the calculated one, to ignore its neighbours and to trap each molecule that strikes it while it's empty. Desorption follows from that by detailed balance. “At once” marks a constant over kT/h, about 10¹³ s⁻¹, where this theory fails and no spread is given. A reaction's rate is how fast an unreacted site is converted for good, if that were its only reaction. A product can fall back until its by-product leaves, or until a further step uses it up, which is assumed to take a second. Only the time that a site spends unreacted is counted, so a rate can exceed that step's. The rate includes the wait for a molecule, so it can't exceed the collisions, and methods that all reach that limit may still differ on the barrier. Tunnelling, other conformers and a weakly bound molecule's free gliding are left out, so the spread isn't the whole error. These are single steps on an ideal face, and not rates of growth.", "celsius": [150, 250, 350], "pressures_Pa": {"precursor": 10}}, "surfaces": {"Cu(111)": {"is": "bare Cu(111)", "work_function_eV": {"r²SCAN+rVV10": 4.93}}, "H-terminated cristobalite": {"is": "α-cristobalite SiO₂(101) with 4.9 Si–H per nm²", "slab's_band_edges_from_the_vacuum_eV": {"r²SCAN+rVV10": {"highest_filled": -8.14, "lowest_empty": -0.74}, "HSE06-D3(BJ)": {"highest_filled": -8.93, "lowest_empty": -0.38}}}}, "precursor_on_the_clean_surfaces": {"Cu(111)": {"cell": "0.88 nm², 64 atoms before the gas, 4×4 k-points and 510 eV", "whole_molecule": {"held_by": "4 bonds between its Hf and the face's Cu and 3 bonds between its Cl and the face's Cu", "shortest_distances_Å": {"its Hf to the face's Cu": 2.51, "its Cl to the face's Cu": 2.43}, "its_most_stretched_bond": "Hf–Cl, by 8%", "bader_charge_of_the_bound_molecule_e": -0.3, "binding_energy_eV": {"r²SCAN+rVV10": -1.24, "rev-vdW-DF2": -0.72, "optB88-vdW": -0.78, "spread": "0.52 eV (42%)"}, "vibrations": "calculated", "desorption": {"log10_prefactor_per_second_at_250_C": 16.5, "log10_rate_constant_per_second": {"r²SCAN+rVV10": [3.0, 5.6, 7.4], "rev-vdW-DF2": [9.2, 10.6, 11.6], "optB88-vdW": [8.5, 10.1, 11.1], "spread": [6.2, 5.0, 4.2]}}}, "fastest_reaction_by_r²SCAN+rVV10_at_250_C": {"equation": "HfCl₄ → HfCl₃* + Cl*", "doubts": ["Some of these results are doubtful; see the notes after them."], "sort": "scission of its Hf–Cl bond", "lengths_at_its_top_Å": {"Hf–Cl, parting": 2.95}, "bader_charge_of_the_gas's_atoms_at_its_end_e": -0.21, "barrier_eV": {"r²SCAN+rVV10": 0.13, "rev-vdW-DF2": 0.08, "optB88-vdW": 0.08, "spread": "0.05 eV (38%)"}, "top_eV": {"r²SCAN+rVV10": -1.11, "rev-vdW-DF2": -0.64, "optB88-vdW": -0.7, "spread": "0.47 eV (42%)"}, "reaction_energy_eV": {"r²SCAN+rVV10": -1.19, "rev-vdW-DF2": -0.71, "optB88-vdW": -0.77, "spread": "0.48 eV (40%)"}, "vibrations": "calculated", "log10_prefactor_per_second_at_250_C": 12.8, "notes_on_the_results": {"doubts": ["By r²SCAN+rVV10 at 250 °C its product mostly falls back, so its rate rests on the assumed further step, and would be higher if that is quicker, as when its parts move apart on the metal or one of them desorbs."]}}, "log10_rate_of_the_fastest_reaction_per_site_per_second": {"r²SCAN+rVV10": [0.0, -1.4, -3.1], "rev-vdW-DF2": [-4.6, -6.1, -7.0], "optB88-vdW": [-3.9, -5.5, -6.5], "spread": [4.6, 4.7, 3.9]}}, "H-terminated cristobalite": {"cell": "1.63 nm², 104 atoms before the gas, 1×1 k-points and 540 eV", "whole_molecule": {"held_by": "no bond or hydrogen bond, going by distances", "shortest_distances_Å": {"its Cl to the face's Si": 3.61}, "bader_charge_of_the_bound_molecule_e": 0.01, "binding_energy_eV": {"r²SCAN+rVV10": -0.38, "rev-vdW-DF2": -0.33, "optB88-vdW": -0.51, "HSE06-D3(BJ)": -0.55, "ωB97M-V": -0.45, "spread": "0.22 eV (58%)"}, "vibrations": "calculated", "desorption": {"log10_rate_constant_per_second": {"r²SCAN+rVV10": [12.9, "at once", "at once"], "rev-vdW-DF2": ["at once", "at once", "at once"], "optB88-vdW": [11.4, 12.3, 12.9], "HSE06-D3(BJ)": [10.9, 11.9, 12.6], "ωB97M-V": [12.2, 13.0, "at once"]}}}, "fastest_reaction_by_r²SCAN+rVV10_at_250_C": {"equation": "Si–H* + HfCl₄ → Si–Cl* + HfHCl₃", "sort": "a swap of its Cl for the hydrogen of the face's Si–H", "lengths_at_its_top_Å": {"Si–H, parting": 2.07, "Si–Cl, forming": 2.11, "Hf–H, forming": 1.87}, "barrier_eV": {"r²SCAN+rVV10": 1.05, "rev-vdW-DF2": 1.14, "optB88-vdW": 1.16, "HSE06-D3(BJ)": 1.07, "ωB97M-V": 1.05, "spread": "0.11 eV (10%)"}, "top_eV": {"r²SCAN+rVV10": 0.66, "rev-vdW-DF2": 0.81, "optB88-vdW": 0.65, "HSE06-D3(BJ)": 0.52, "ωB97M-V": 0.61, "spread": "0.29 eV (44%)"}, "reaction_energy_with_the_by_product_in_the_gas_eV": {"r²SCAN+rVV10": 1.07, "rev-vdW-DF2": 1.07, "optB88-vdW": 1.07, "HSE06-D3(BJ)": 1.0, "ωB97M-V": 0.96, "spread": "0.11 eV (10%)"}, "desorption_barrier_of_the_by_product_eV": {"r²SCAN+rVV10": 0.53, "rev-vdW-DF2": 0.36, "optB88-vdW": 0.55, "HSE06-D3(BJ)": 0.6, "ωB97M-V": 0.59, "spread": "0.24 eV (45%)"}, "vibrations": "calculated", "log10_prefactor_per_second_at_250_C": 11.7}, "log10_rate_of_the_fastest_reaction_per_site_per_second": {"r²SCAN+rVV10": [-9.1, -7.5, -6.3], "rev-vdW-DF2": [-10.8, -8.9, -7.5], "optB88-vdW": [-9.0, -7.4, -6.3], "HSE06-D3(BJ)": [-7.4, -6.1, -5.2], "ωB97M-V": [-8.4, -6.9, -5.9], "spread": [3.4, 2.8, 2.3]}, "other_reactions": [{"equation": "HfCl₄ → HfCl₃* + Cl*, opening one of the face's Si–O bonds", "r²SCAN+rVV10": {"top_eV": 1.04, "reaction_energy_eV": 0.64}, "notes_on_the_results": {"doubts": ["At 250 °C its product mostly falls back."]}}]}}, "comparison": {"about": "These are calculated steps on ideal slabs, and no forecast of whether or where a film grows, even where the methods agree. A rule that we built on such steps called 22 of 50 published cases of selective deposition rightly (44%), where always saying “no selectivity” gets 25. What follows comes from the same states as the rates above. The precursor's uptake is how often an empty site gains it for at least a second. Where the bound molecule stays that long, every collision is assumed to count, less any that a calculated saddle before that state turns back. Otherwise it's the collisions times the chance of its likeliest reaction that leaves its central atom there. It has a range where a product can fall back or carry that atom off, or where the whole molecule, if it ignored its neighbours, would fill most sites but leaves within a second, as the further step that uses that state up takes a second or no time. Where r²SCAN+rVV10 has a by-product leave within that second, its calculated exit is the further step, and gives no range.", "log10_of_the_precursor's_uptake_on_Cu(111)_over_that_on_H-terminated cristobalite": {"r²SCAN+rVV10": ["10.2 to 26.1", "6.1 to 24.5", "3.2 to 23.4"], "rev-vdW-DF2": ["6.2 to 27.5", "2.8 to 25.6", "0.5 to 24.2"], "optB88-vdW": ["5.0 to 25.2", "1.9 to 23.7", "-0.3 to 22.7"], "spread": [5.2, 4.2, 3.5]}, "at_250_C": "By r²SCAN+rVV10, on Cu(111) the precursor is taken up by reacting (HfCl₄ → HfCl₃* + Cl*), at about 10^-1 s⁻¹, or at about 10^4 s⁻¹ if that product, which can fall back, is used up at once. On H-terminated cristobalite the precursor is taken up by reacting (HfCl₄ → HfCl₃* + Cl*, opening one of the face's Si–O bonds), at under 10^-10 s⁻¹, or at about 10^-7 s⁻¹ if the product of another path (Si–H* + HfCl₄ → Si–Cl* + HfHCl₃), which can fall back or desorb, is used up at once. Its calculated uptake is at least tenfold faster on Cu(111) by all 3 methods."}, "run_times": {"about": "Measured hours of all the calculations that this pair draws on, most of which other records share. A card is a GPU.", "programs": ["dft", "dft", "PET-MAD-S 1.6.0", "simple-dftd3 1.7"], "r²SCAN+rVV10": {"core_hours": 121.94}, "rev-vdW-DF2": {"core_hours": 13.36}, "optB88-vdW": {"core_hours": 12.82}, "HSE06-D3(BJ)": {"core_hours": 14.15}, "ωB97M-V": {"core_hours": 37.24}, "searches, and other runs": {"core_hours": 58.0, "card_hours": 0.05}}}